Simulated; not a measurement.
{"material": "amorphous Si₉₃N₇ at 2.479 g/cm³", "family": "covalent amorphous films", "design": {"base": "Si", "second": "N", "second_percent": 7, "third": null, "third_percent": 0, "fourth": null, "fourth_percent": 0, "packing": 104}, "nominal_atomic_percent": {"N": 7.0, "Si": 93.0}, "method": "One cell of this glass, which learned potentials quenched from the melt and DFT then relaxed. One cell's values scatter about the glass's. Springs hindered gas molecules from forming while it was hot, and where there is Si they also hinder any O from bonding to C or H. The density is an input. So fast a quench leaves far more dangling bonds than a real film has, and the composition may really crystallise or unmix. VASP then calculated the cells in r²SCAN+rVV10 at one k-point, without spin. A cell counts as relaxed if no force is over 0.15 eV/Å. A learned potential proposes how the ions follow a strain or a field, and directions in which it slides are pinned. That can leave one cell's modulus a fifth too high. The moduli are Voigt's averages, an upper bound. Neighbours are counted within 0.4 Å of the sum of their covalent radii but not across four-membered rings, and their means are over the atoms other than hydrogen. The mean bond length averages each kind of bond's median, and leaves out bonds to hydrogen. The formation energy is from the elements' crystals and molecules, whose runs had their own cutoff and k-meshes, with no correction. The electrons' responses are plain r²SCAN's. The spectrum is of independent electrons on a finer mesh, with the empty bands raised by HSE06's shift. The index is at 633 nm, from ε∞ in a finite field, with that spectrum's dispersion. A defect's absorption can pull a cell's index below √ε∞.", "check_against_measurements": {"summary": "Against measurements on deposited films, at their measured densities, this method's mean error, and its root-mean-square error in a change, were: Young's modulus 15% high and 31% (9 cases, and 4 with no value); index 31% high and 76% (10 cases, and 7 with no value); dielectric constant κ 4% low and 23% (13 cases, and 1 with no value). Over amorphous materials of all sorts, they were 1% high and 2% for 50 bond lengths, and 1% high and 13% for 53 coordination numbers. The index did no better than predicting no change. No formation energy or thermal conductivity was compared.", "properties": {"Young's modulus": {"bar": "missed, with an error in a change of 31%, against a bar of 22% and 143% for predicting no change", "least_change_taken_as_resolved": "37%"}, "dielectric constant κ": {"bar": "missed, with an error in a change of 23%, against a bar of 15% and 40% for predicting no change", "least_change_taken_as_resolved": "27%"}, "mean bond length": {"bar": "missed, with an error in a change of 2.7% among films, against a bar of 2% and 22% for predicting no change", "least_change_taken_as_resolved": "4%"}, "mean coordination number": {"bar": "missed, with an error in a change of 13% (15% among films), against a bar of 10% and 69% for predicting no change", "least_change_taken_as_resolved": "17%"}}, "failed": {"refractive index": "an error in a change of 76%, against a bar of 3.5% and 18% for predicting no change"}}, "atoms_in_the_cell": {"N": 8, "Si": 95}, "density_g_per_cm3": 2.479, "youngs_modulus_gpa": 126.269, "mean_coordination": 3.922, "mean_bond_length_angstrom": 2.277, "formation_energy_ev_per_atom": 0.147, "pressure_gpa": 2.186, "bulk_modulus_gpa": 87.792, "shear_modulus_gpa": 50.095, "failures": [], "structure_from_the_learned_potential": {"cubic_cell_side_angstrom": 12.303, "positions_angstrom": {"N": [[7.398, 4.584, 9.865], [1.845, 12.259, 10.653], [6.173, 3.996, 0.684], [0.29, 1.942, 12.164], [6.328, 2.215, 10.591], [0.535, 4.489, 1.418], [1.58, 9.358, 10.419], [9.713, 8.118, 8.739]], "Si": [[6.598, 9.456, 4.078], [9.679, 0.25, 10.23], [1.722, 5.182, 7.3], [11.484, 9.562, 0.389], [2.706, 10.37, 3.91], [9.528, 3.284, 11.966], [0.051, 11.51, 1.253], [4.003, 0.061, 7.842], [11.297, 1.996, 10.999], [2.79, 8.498, 9.509], [10.14, 8.358, 1.957], [10.193, 2.604, 1.785], [7.156, 6.029, 2.782], [2.435, 8.596, 7.212], [1.402, 0.587, 12.211], [11.808, 4.981, 6.566], [5.486, 7.618, 3.185], [11.346, 1.566, 5.626], [5.123, 5.65, 7.227], [5.139, 10.302, 7.078], [0.993, 11.569, 7.65], [6.348, 7.817, 10.001], [0.628, 1.562, 7.347], [6.077, 11.52, 5.318], [4.378, 1.891, 6.471], [10.629, 4.055, 8.471], [11.533, 11.723, 4.685], [1.063, 11.846, 3.29], [4.764, 7.625, 0.929], [9.086, 9.168, 9.957], [9.131, 1.737, 6.351], [7.957, 8.197, 11.682], [8.806, 6.791, 8.111], [2.823, 10.688, 6.31], [5.095, 5.173, 12.293], [10.26, 0.29, 1.625], [3.999, 4.863, 9.182], [11.043, 10.454, 10.521], [8.613, 12.13, 0.055], [7.032, 1.038, 1.33], [8.472, 5.192, 4.491], [3.497, 4.708, 3.024], [4.803, 9.477, 10.342], [11.976, 7.447, 3.212], [3.103, 0.899, 9.853], [0.1, 8.466, 6.99], [5.85, 11.264, 9.208], [2.343, 2.982, 6.551], [3.243, 6.612, 6.262], [5.129, 9.949, 0.321], [11.408, 8.195, 9.093], [0.165, 2.773, 1.397], [6.612, 2.158, 3.431], [1.985, 3.402, 4.302], [8.73, 6.708, 0.984], [1.912, 8.247, 3.083], [0.198, 2.879, 9.233], [7.645, 3.198, 5.331], [9.197, 2.104, 8.632], [6.599, 7.476, 7.712], [7.733, 8.672, 6.016], [9.514, 11.607, 3.556], [3.483, 6.79, 4.02], [8.182, 11.072, 8.994], [2.424, 7.489, 0.931], [11.963, 3.612, 4.704], [7.473, 10.145, 0.521], [4.991, 0.037, 0.734], [5.84, 4.113, 2.399], [2.117, 5.136, 1.152], [2.513, 3.168, 9.892], [4.802, 0.956, 4.308], [6.032, 3.454, 7.045], [9.221, 6.89, 5.837], [2.062, 6.181, 9.495], [1.79, 1.694, 2.791], [4.77, 11.205, 3.099], [11.461, 7.012, 5.479], [12.218, 6.512, 10.58], [5.326, 0.761, 10.706], [0.887, 8.344, 11.692], [7.083, 2.996, 9.203], [11.436, 10.53, 6.652], [5.971, 5.548, 10.243], [3.217, 3.692, 12.064], [10.273, 5.548, 11.908], [0.998, 10.918, 9.925], [11.525, 5.565, 1.779], [7.065, 2.785, 12.124], [10.258, 4.319, 3.3], [9.048, 5.233, 9.797], [8.422, 9.788, 2.665], [8.302, 12.101, 5.457], [3.24, 1.582, 0.966], [9.037, 10.466, 6.906]]}}, "structure_relaxed_by_dft": {"cubic_cell_side_angstrom": 12.303, "positions_angstrom": {"N": [[7.448, 4.6, 9.964], [1.84, 12.247, 10.687], [6.162, 4.026, 0.698], [0.265, 1.962, 12.173], [6.332, 2.233, 10.573], [0.488, 4.497, 1.411], [1.513, 9.333, 10.344], [9.959, 7.949, 8.655]], "Si": [[6.633, 9.416, 4.126], [9.639, 0.289, 10.328], [1.744, 5.18, 7.338], [11.442, 9.561, 0.349], [2.563, 10.305, 3.953], [9.444, 3.24, 12.096], [0.043, 11.466, 1.271], [4.329, 0.333, 8.113], [11.238, 2.028, 11.025], [2.77, 8.515, 9.444], [10.025, 8.358, 1.885], [10.188, 2.56, 1.88], [7.049, 6.116, 2.8], [2.453, 8.522, 7.138], [1.355, 0.588, 12.232], [11.787, 5.159, 6.72], [5.364, 7.692, 3.217], [11.374, 1.575, 5.655], [5.171, 5.713, 7.148], [5.009, 10.615, 7.04], [1.035, 11.569, 7.653], [6.374, 7.839, 9.988], [0.642, 1.554, 7.392], [6.105, 11.528, 5.208], [4.425, 2.063, 6.593], [10.615, 4.029, 8.579], [11.513, 11.696, 4.72], [1.011, 11.868, 3.313], [4.685, 7.641, 0.941], [9.538, 9.074, 9.89], [9.166, 1.782, 6.366], [8.107, 8.244, 11.526], [8.791, 6.748, 8.09], [2.766, 10.6, 6.285], [5.111, 5.239, 12.295], [10.256, 0.26, 1.67], [4.108, 4.88, 9.136], [11.043, 10.693, 10.603], [8.585, 12.151, 0.113], [6.923, 1.003, 1.333], [8.433, 5.239, 4.432], [3.467, 4.707, 3.017], [4.767, 9.453, 10.274], [11.881, 7.456, 3.042], [3.113, 0.901, 9.947], [0.158, 8.4, 6.798], [5.989, 11.12, 9.176], [2.321, 3.001, 6.584], [3.233, 6.557, 6.202], [5.155, 9.918, 0.198], [11.549, 7.21, 8.567], [0.148, 2.777, 1.419], [6.62, 2.195, 3.427], [1.936, 3.435, 4.332], [8.549, 6.727, 0.96], [1.812, 8.24, 2.974], [0.242, 2.896, 9.278], [7.694, 3.224, 5.308], [9.193, 2.112, 8.654], [6.623, 7.53, 7.709], [7.799, 8.662, 6.027], [9.495, 11.57, 3.576], [3.367, 6.807, 3.974], [8.327, 10.942, 9.064], [2.341, 7.475, 0.821], [11.916, 3.693, 4.815], [7.497, 10.128, 0.423], [4.89, 12.144, 1.071], [5.818, 4.144, 2.418], [2.076, 5.117, 1.141], [2.619, 3.191, 9.927], [4.815, 1.137, 4.464], [6.126, 3.571, 7.032], [9.257, 6.868, 5.812], [2.216, 6.2, 9.512], [1.754, 1.713, 2.815], [4.424, 11.523, 3.296], [11.477, 7.003, 5.279], [0.062, 6.227, 10.558], [5.407, 0.718, 10.553], [0.775, 8.272, 11.549], [7.108, 3.055, 9.217], [11.476, 10.495, 6.696], [6.01, 5.574, 10.272], [3.246, 3.694, 12.116], [10.089, 5.483, 12.014], [0.983, 10.925, 9.915], [11.446, 5.547, 1.688], [7.033, 2.78, 12.136], [10.251, 4.35, 3.323], [9.078, 5.274, 9.84], [8.359, 9.806, 2.623], [8.324, 12.143, 5.472], [3.219, 1.543, 0.997], [9.076, 10.471, 6.905]]}}, "run_times": ["melt and quenches on learned NEPs in LAMMPS, and an anneal on PET-MAD-S 1.6, 6 runs (98 to 104 atoms): 4,219 to 4,647 s each on 4 vCPUs (AMD EPYC).", "r²SCAN+rVV10 relaxation in VASP, 6 runs (98 to 104 atoms): 282 to 1,615 s each on 16 vCPUs (AMD EPYC, Intel Xeon).", "r²SCAN response to a field in VASP (104 atoms): 1,263 s on 16 vCPUs (Intel Xeon).", "r²SCAN+rVV10 force constants in VASP (104 atoms): 1,137 s on 16 vCPUs (AMD EPYC).", "r²SCAN+rVV10 elastic constants in VASP, 6 runs (98 to 104 atoms): 795 to 2,096 s each on 16 vCPUs (AMD EPYC, Intel Xeon).", "HSE06 levels in VASP, 4 runs (98 to 104 atoms): 75 to 192 s each on 16 vCPUs (AMD EPYC).", "r²SCAN optical spectrum in VASP, 4 runs (98 to 104 atoms): 340 to 812 s each on 16 vCPUs (AMD EPYC).", "r²SCAN response to a field in VASP, with no result, 3 runs: 105 to 6,595 s each on 16 vCPUs (AMD EPYC)."]}